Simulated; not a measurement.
{"formula": "Y8SiSe3S4", "space_group": "R-3m", "property": "relaxed structure and formation energy", "method": {"name": "r²SCAN", "program": "dft", "known_error": "On compounds other than oxides and halides in our tests, it missed measured formation enthalpies by 0.06 eV per atom and volumes by 1.6% on average. Its competing phases and elements may have used any of our builds. Put on one zero, their energies agreed within 0.13 meV per atom in nine of ten, but about one magnetic run in fifty ended in another state."}, "notes": ["A learned potential took the relaxation's first steps, and DFT finished it. No distortion of lower symmetry was looked for, except any that an order of spins or orbitals brings, so the crystal may be unstable against one.", "The hull is built from a list of measured and predicted phases of these elements, in the same method. Most of those were relaxed by a learned potential and then loosely by DFT, which in a few left the potential's cell as it was.", "In our tests the cohesive energies of 22 transition metals missed by 0.4 eV per atom on average, and a compound carries its elements' errors in proportion.", "The states at the Fermi level are averaged over about 0.1 eV.", "A label such as Y1 counts that element's sites, in the structure's order.", "The formation energy is relative to hcp Y (ferromagnetic in r²SCAN, unlike the real metal; the moments lower that metal by about 40 meV per Y atom), diamond Si, trigonal Se and orthorhombic S₈.", "Our list of phases has no other structure of this formula, so none was compared."], "structure": {"cell": {"a": 8.013, "c": 19.603}, "sites": [["Y", "6c", 0, 0, 0.2426], ["Y", "18h", 0.1602, 0.8398, 0.0861], ["Si", "3a", 0, 0, 0], ["Se", "9e", 0.5, 0, 0], ["S", "3b", 0, 0, 0.5], ["S", "9d", 0.5, 0, 0.5]], "relaxed_in": "r²SCAN", "before_relaxation": {"source": "a calculated one from the Alexandria database", "space_group": "R-3m", "cell": {"a": 8.033, "c": 19.666}, "sites": [["Y", "6c", 0, 0, 0.2419], ["Y", "18h", 0.1601, 0.8399, 0.0866], ["Si", "3a", 0, 0, 0], ["Se", "9e", 0.5, 0, 0], ["S", "3b", 0, 0, 0.5], ["S", "9d", 0.5, 0, 0.5]]}}, "values": {"formation_energy_eV_per_atom": -2.042, "energy_above_hull_meV_per_atom": 11, "cohesive_energy_eV_per_atom": 5.61, "band_gap_eV": 0.0, "states_at_fermi_level_per_eV_per_atom": 0.38, "unenhanced_sommerfeld_coefficient_mJ_per_K2_per_mol_of_atoms": 0.91, "density_g_per_cm3": 5.05, "volume_Å3_per_atom": 22.71, "magnetic_order": "none", "dimensions_of_bonding": 3, "is_polar": false, "nearest_neighbours_Å": {"Y–S": 2.75, "Y–Si": 2.79, "Y–Se": 2.9}, "neighbours": {"Y1": "3 S at 2.75 Å and 3 Se at 2.92 Å [YS₃Se₃ octahedron, angles 87 to 93°]", "Y2": "3 S (2 at 2.77 and 1 at 2.88 Å), 1 Si at 2.79 Å and 2 Se at 2.90 Å", "Si": "6 Y at 2.79 Å [octahedron]", "Se": "6 Y (4 at 2.90 and 2 at 2.92 Å)", "S1": "6 Y at 2.88 Å", "S2": "6 Y (2 at 2.75 and 4 at 2.77 Å)"}, "shortest_distances_of_other_pairs_Å": {"Y–Y": 3.79}, "lowest_mixture_of_other_formulas": [{"formula": "Y6SiSe3S2", "space_group": "C2/m", "share_of_atoms": 0.75, "formation_energy_eV_per_atom": -1.984, "structure_is_from": "Alexandria"}, {"formula": "YS", "space_group": "Fm-3m", "share_of_atoms": 0.25, "formation_energy_eV_per_atom": -2.264, "structure_is_from": "the Materials Project"}], "energy_above_that_mixture_meV_per_atom": 11}, "notes_on_the_results": {"notes": ["Through its 3 Se and 3 S, Y1 shares edges with 12 Y, and corners with 6 Y (Y–S/Se–Y 180°). Through its 2 Se and 3 S, Y2 shares edges with 8 Y, and corners with 9 Y (Y–S/Se–Y 88 to 180°). That count leaves out Si.", "No lower state came from starting with parallel spins."]}, "run_times": {"relaxation_and_ground_state": ["The learned potential PET-MAD, first guess at the structure, which DFT may not use (16 atoms): 15 s on 4 vCPUs (AMD EPYC).", "r²SCAN single point, 4 runs (16 atoms): from 9 s (98 k-points, light settings) to 19 s (98 k-points, spin-polarised, light settings) on 4 vCPUs (AMD EPYC), summing to 63 s.", "r²SCAN single point (16 atoms, 676 k-points): 17 s on 16 vCPUs (AMD EPYC).", "r²SCAN relaxation (16 atoms, 5×5×5 k-mesh, 4 steps): 11 s on 16 vCPUs (AMD EPYC).", "r²SCAN single point with band energies (16 atoms, 5×5×5 k-mesh, bands at 65 k-points): 13 s on 16 vCPUs (AMD EPYC).", "Together these used 16 vCPU-minutes."]}}